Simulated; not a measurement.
{"formula": "Pu2Br3F2", "space_group": "C2/m", "property": "relaxed structure and formation energy", "method": {"name": "r²SCAN+U (U = 1 eV on Pu)", "program": "dft", "known_error": "On 18 oxides and halides of Np and Pu in our tests, each left out of the fit of its elements' energies, it missed measured formation enthalpies by 0.04 eV per atom on average, but, partly against estimated enthalpies, it put some halides 0.05 to 0.27 too low."}, "notes": ["A learned potential took the relaxation's first steps, and DFT finished it. No distortion of lower symmetry was looked for, except any that an order of spins or orbitals brings, so the crystal may be unstable against one.", "The values with spin–orbit coupling rest on a further run, with no atom moved and the spins started along c. All the others leave it out.", "The hull is built from a list of measured and predicted phases of these elements, in the same method. Most of those were relaxed by a learned potential and then loosely by DFT, which in a few left the potential's cell as it was.", "The energies of the metals with a U, and of O₂, F₂ and Cl₂, each have a shift that is fitted to measured formation enthalpies.", "The density takes Pu's mass number as 244.", "A label such as Br1 counts that element's sites, in the structure's order.", "The formation energy is relative to Pu's fitted energy, solid Br₂ and F₂'s fitted energy.", "Our list of phases has no other structure of this formula, so none was compared.", "The moments on plutonium are the spins alone, without the orbital moment, which opposes the spin and is usually as large or larger. The real moments on plutonium, and their order, may be quite different, or they may vanish. With five 5f electrons plutonium's real moment is about 1 μB at most, and with six it is zero, so a larger spin here doesn't mean a larger real moment.", "Plutonium has no stable isotope, so this crystal is radioactive.", "The formation energy isn't corrected for spin–orbit coupling.", "In our tests on NpO₂ and PuO₂, the gap in r²SCAN+U was 0.9 to 1.4 eV too narrow (against the measured gaps in McCleskey et al., J. Appl. Phys. 113, 013515, 2013).", "r²SCAN+U can choose the wrong magnetic order, or give one to a crystal that really has none."], "caution": "Some of these results are doubtful; see the notes after them.", "structure": {"cell": {"a": 13.648, "b": 4.101, "c": 6.691, "beta": 98.75}, "sites": [["Pu", "4i", 0.3268, 0, 0.8009], ["Br", "2a", 0, 0, 0], ["Br", "4i", 0.1341, 0, 0.5206], ["F", "4i", 0.2463, 0, 0.111]], "relaxed_in": "r²SCAN+U (U = 1 eV on Pu)", "before_relaxation": {"source": "a calculated one from the Alexandria database", "space_group": "C2/m", "cell": {"a": 13.472, "b": 4.028, "c": 6.93, "beta": 100.08}, "sites": [["Pu", "4i", 0.3223, 0, 0.8002], ["Br", "2a", 0, 0, 0], ["Br", "4i", 0.1331, 0, 0.505], ["F", "4i", 0.258, 0, 0.1185]]}}, "values": {"formation_energy_eV_per_atom": -2.794, "energy_above_hull_meV_per_atom": 21, "band_gap_eV": 0.12, "gap_is_direct": false, "least_direct_gap_eV": 0.13, "density_g_per_cm3": 6.87, "volume_Å3_per_atom": 26.44, "magnetic_order": "ferromagnetic", "kind_of_order_is_decided_in_this_method": false, "net_moment_μB_per_formula_unit": 11.0, "band_gap_with_spin_orbit_eV": 0.09, "dimensions_of_bonding": 3, "is_polar": false, "nearest_neighbours_Å": {"Pu–F": 2.39, "Pu–Br": 2.99}, "neighbours": {"Pu": "3 F (2 at 2.39 and 1 at 2.49 Å) and 5 Br (1 at 2.99, 2 at 3.08 and 2 at 3.26 Å)", "Br1": "4 Pu at 3.26 Å", "Br2": "3 Pu (1 at 2.99 and 2 at 3.08 Å)", "F": "3 Pu (2 at 2.39 and 1 at 2.49 Å)"}, "lowest_mixture_of_other_formulas": [{"formula": "Pu3Br7", "space_group": "P6_3mc", "share_of_atoms": 0.571, "formation_energy_eV_per_atom": -1.959, "structure_is_from": "Alexandria"}, {"formula": "PuF3", "space_group": "P6_3cm", "share_of_atoms": 0.229, "formation_energy_eV_per_atom": -4.229, "structure_is_by_analogy": true}, {"formula": "Pu2BrF4", "space_group": "R-3m", "share_of_atoms": 0.2, "formation_energy_eV_per_atom": -3.647, "structure_is_from": "Alexandria"}], "energy_above_that_mixture_meV_per_atom": 21}, "notes_on_the_results": {"notes": ["Through its 5 Br and 3 F, Pu shares faces with 2 Pu, edges with 5 Pu, and corners with 2 Pu.", "The magnetic order is undecided, since the lowest states are too close to rank with confidence.", "An order of the f orbitals strains the crystal by up to 1.1% and shifts atoms by up to 0.07 Å, which is averaged out in the structure that is given. Before that averaging, Pu has 3 F (1 at 2.37, 1 at 2.41 and 1 at 2.49 Å).", "Occupations of the f shells' natural orbitals, out of 1 for each spin, with U = 1 eV on Pu: Pu, majority 1.00, 0.99 × 4, 0.50, 0.03 and minority 0.02 × 2, 0.01 × 5. These 5f orbitals are found without spin–orbit coupling, which would mix them, so the real states are combinations of them.", "The electrons with a U may settle in several states, and this is the lowest that a search found in this cell. The orbitals with a U have less symmetry than the starting structure, and the atoms were free to follow. An order of f orbitals can distort a crystal far more here than it really does.", "The band gap is indirect, from the zone-boundary point k = (0.5, 0.5, −0.5) to the zone-boundary point k = (1, 0, 0). Both edges of the gap belong to the majority spin. The least direct gap within one spin lies at the zone-boundary point k = (1, 0, 0). Here k is in the reciprocal axes of the conventional cell.", "Spin–orbit coupling changes the gap by at most a third, and on average narrows the direct gaps by under a third of the least one, so the bands are taken not to be inverted by it."]}, "run_times": {"relaxation_and_ground_state": ["The learned potential PET-OMat, first guess at the structure, which DFT may not use (7 atoms): 8 s on 4 vCPUs (AMD EPYC).", "r²SCAN+U single point, 11 runs (7 atoms, spin-polarised): from 32 s (36 k-points, light settings) to 4.3 min (72 k-points, light settings) on 4 vCPUs (Intel Xeon), summing to 17 min.", "r²SCAN+U single point, 17 runs (spin-polarised): from 17 s (14 atoms, 40 k-points, light settings) to 3.6 min (7 atoms, 540 k-points) on 16 vCPUs (Intel Xeon), summing to 20 min.", "r²SCAN+U search for the lowest filling of the orbitals, 3 runs (7 atoms, 16 k-points, spin-polarised, light settings): 31 s to 2.1 min each on 4 vCPUs (Intel Xeon), summing to 3.2 min.", "r²SCAN+U relaxation, 4 runs (spin-polarised): from 73 s (7 atoms, 112 k-points, 2 steps) to 36 min (7 atoms, 240 k-points, 12 steps) on 16 vCPUs (Intel Xeon), summing to 49 min.", "r²SCAN+U relaxation (7 atoms, 540 k-points, spin-polarised, 2 steps): 14 min on 32 vCPUs (Intel Xeon).", "r²SCAN+U relaxation, with its SCF unconverged, 2 runs (7 atoms, spin-polarised): 4.4 min (240 k-points) and 6.8 min (540 k-points) on 16 vCPUs (Intel Xeon).", "r²SCAN+U single point with band energies, 2 runs (7 atoms, 540 k-points, spin-polarised): 2.2 min (bands at 81 k-points) and 3.5 min (bands at 359 k-points) on 16 vCPUs (Intel Xeon).", "r²SCAN+U single point with band energies (7 atoms, 72 k-points, bands at 17 k-points, spin-polarised): 1.9 min on 4 vCPUs (Intel Xeon).", "r²SCAN+U+SOC single point with band energies, 2 runs (7 atoms, 72 k-points): 4.2 min (bands at 17 k-points) and 6.5 min (with a search for the band edges over many further k-points) on 16 vCPUs (Intel Xeon).", "Together these used 34 vCPU-hours."]}}